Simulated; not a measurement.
{"formula": "Lu1.5In0.5Si2O7", "space_group": "C2/m", "property": "random alloy", "of": {"alloy": "(Lu1-xInx)2Si2O7", "x": 0.25}, "method": {"name": "r²SCAN on a special quasirandom cell of 110 atoms, at 0 K and without the entropy of mixing; the gap is HSE06's without spin–orbit coupling, self-consistent on one k-point, plus what a dense mesh adds in the end members, and with degenerate band edges averaged", "program": "The DFT code, and icet 4.0 for the arrangement", "known_error": "In our tests on crystals other than halides to which it gave 4 to 6 eV, HSE06 missed 14 measured band gaps by 0.4 eV on average, nearly always too narrow, and 28 edges of absorption by as much, either way; in 15 alloys, mostly of tetrahedral semiconductors, its bowing was 0.2 eV off on average."}, "notes": ["In our tests two codes' mixing energies differed by up to 1.3 meV per atom, which here would be 0.04 eV in the interaction parameter.", "The distances are means over each shared site's 6 nearest atoms.", "Our list of phases has no other structure of this formula, so none was compared."], "values": {"band_gap_eV": 5.66, "band_gap_with_spin_orbit_eV": 5.58, "gap_type": "direct", "valence_top_at": "Γ", "conduction_bottom_at": "Γ", "bowing_at_this_x_eV": 2.32, "bowing_with_spin_orbit_eV": 2.4, "end_members_gaps_in_this_structure_eV": {"Lu2Si2O7": 6.54, "In2Si2O7": 4.72}, "mixing_energy_meV_per_atom": 2.7, "interaction_parameter_eV_per_shared_site": 0.08, "formation_energy_eV_per_atom": -3.239, "density_g_per_cm3": 5.94, "volume_Å3_per_atom": 12.4, "volume_above_vegards_law_percent": 0.0, "mean_nearest_neighbour_distances_Å": {"Lu–O": 2.22, "In–O": 2.19}}, "structure": {"cell": {"a": 6.734, "b": 8.779, "c": 4.722, "beta": 102.22}, "sites": [[{"Lu": 0.75, "In": 0.25}, "4g", 0, 0.3076, 0], ["Si", "4i", 0.22, 0, 0.4111], ["O", "2c", 0, 0, 0.5], ["O", "4i", 0.3856, 0, 0.7157], ["O", "8j", 0.2359, 0.1526, 0.2194]], "relaxed_in": "r²SCAN", "starting_structure": "one between the relaxed Lu2Si2O7 and In2Si2O7, both begun in the structure of Lu2Si2O7, which is a measured one from the Crystallography Open Database"}, "ground_state": {"method": "r²SCAN", "program": "dft", "energy_above_hull_meV_per_atom": 3}, "notes_on_the_results": {"notes": ["The gap with spin–orbit coupling is HSE06's, less the 0.08 eV that the coupling takes from r²SCAN's gap in this cell.", "The bowing is of the gap at Γ, which is 6.54 eV in Lu2Si2O7 and 4.79 in In2Si2O7.", "The structure is the supercell's average, in Lu2Si2O7's symmetry, and the atoms lie up to 0.09 Å from its sites. A learned potential took the relaxation's first steps, and DFT finished it.", "The formation energy is relative to hcp Lu (ferromagnetic in r²SCAN, unlike the real metal; the moments lower it by about 25 meV per atom), tetragonal In, diamond Si and O₂ molecules."]}, "run_times": {"this_property": ["r²SCAN single point, 7 runs (11 atoms): from 6 s (75 k-points, spin-polarised) to 16 s (288 k-points) on 4 vCPUs, summing to 71 s.", "r²SCAN relaxation, 4 runs (11 atoms): from 5 s (48 k-points, 2 steps) to 12 s (60 k-points, 7 steps) on 4 vCPUs, summing to 37 s.", "r²SCAN relaxation (110 atoms, 2×2×2 k-mesh, 4 steps): 66 s on 16 vCPUs (AMD EPYC).", "r²SCAN single point with band energies, 5 runs (11 atoms): from 3 s (10 k-points, bands at 6 k-points) to 14 s (75 k-points, bands at 114 k-points) on 4 vCPUs, summing to 35 s.", "r²SCAN single point with band energies, 2 runs: 8 s (11 atoms, 80 k-points, bands at 148 k-points) and 37 s (110 atoms, 1 k-point, bands at 8 k-points) on 16 vCPUs (AMD EPYC).", "The learned potential PET-MAD, first guess at the structure, which DFT may not use (11 atoms): 18 s on 4 vCPUs (AMD EPYC).", "The learned potential PET-MAD, relaxations of the shaken end members, with the choice of their supercell (110 atoms): 67 s on 4 vCPUs (AMD EPYC).", "HSE06 single point with band energies, 4 runs (11 atoms, bands at 6 k-points): from 9 s (36 k-points) to 21 s (10 k-points) on 16 vCPUs, summing to 63 s.", "icet and the learned potential PET-MAD, search for a special quasirandom structure, and its relaxation to start DFT from (110 atoms): 72 s on 4 vCPUs (AMD EPYC).", "r²SCAN+SOC single point with band energies, 2 runs (11 atoms, 10 k-points, bands at 6 k-points): 5 to 10 s each on 4 vCPUs (AMD EPYC).", "r²SCAN+SOC single point with band energies (110 atoms, 1 k-point, bands at 1 k-point): 55 s on 16 vCPUs (AMD EPYC).", "HSE06 single point with unfolded bands (110 atoms, 1 k-point, bands at 6 k-points): 40 min on 16 vCPUs (AMD EPYC).", "Together these used 12 vCPU-hours.", "Its runs, timed or not, include those on its pure end members."]}}